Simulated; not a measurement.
{"formula": "Cs2PdCdH6", "space_group": "Fm-3m", "property": "relaxed structure and formation energy", "method": {"name": "r²SCAN", "program": "dft", "known_error": "On compounds other than oxides and halides in our tests, it missed measured formation enthalpies by 0.06 eV per atom and volumes by 1.6% on average. Its competing phases and elements may have used any of our builds. Put on one zero, their energies agreed within 0.13 meV per atom in nine of ten, but about one magnetic run in fifty ended in another state."}, "notes": ["A learned potential took the relaxation's first steps, and DFT finished it. No distortion of lower symmetry was looked for, except any that an order of spins or orbitals brings, so the crystal may be unstable against one.", "The hull is built from a list of measured and predicted phases of these elements, in the same method. Most of those were relaxed by a learned potential and then loosely by DFT, which in a few left the potential's cell as it was.", "In our tests the cohesive energies of 22 transition metals missed by 0.4 eV per atom on average, and a compound carries its elements' errors in proportion.", "The formation energy leaves out zero-point energy, which matters with so much hydrogen.", "The formation energy is relative to bcc Cs, fcc Pd (ferromagnetic in r²SCAN, unlike the real metal; the moments lower that metal by about 10 meV per Pd atom), hcp Cd and H₂ molecules.", "Our list of phases has no other structure of this formula, so none was compared.", "The gap in r²SCAN is typically 20 to 30% too narrow, by our tests."], "values": {"formation_energy_eV_per_atom": -0.189, "energy_above_hull_meV_per_atom": 79, "cohesive_energy_eV_per_atom": 2.24, "band_gap_eV": 1.66, "gap_is_direct": true, "least_direct_gap_eV": 1.66, "density_g_per_cm3": 4.45, "volume_Å3_per_atom": 18.3, "magnetic_order": "none", "dimensions_of_bonding": 3, "is_polar": false, "nearest_neighbours_Å": {"Pd–H": 1.64, "Cd–H": 2.86, "Cs–H": 3.24}, "neighbours": {"Cs": "12 H at 3.24 Å", "Pd": "6 H at 1.64 Å [PdH₆ octahedron]", "Cd": "6 H at 2.86 Å [CdH₆ octahedron]", "H": "1 Pd at 1.64 Å, 1 Cd at 2.86 Å and 4 Cs at 3.24 Å"}, "shortest_distances_of_other_pairs_Å": {"Cs–Pd": 3.9, "Cs–Cd": 3.9}, "lowest_mixture_of_other_formulas": [{"formula": "Cs2PdH6", "space_group": "Fm-3m", "share_of_atoms": 0.643, "formation_energy_eV_per_atom": -0.288, "structure_is_by_analogy": true}, {"formula": "Cs2CdH4", "space_group": "Pnma", "share_of_atoms": 0.2, "formation_energy_eV_per_atom": -0.262, "structure_is_by_analogy": true}, {"formula": "Pd2Cd5", "space_group": "Pbam", "share_of_atoms": 0.1, "formation_energy_eV_per_atom": -0.304, "structure_is_by_analogy": true}, {"formula": "H2", "share_of_atoms": 0.057}], "energy_above_that_mixture_meV_per_atom": 79}, "structure": {"cell": {"a": 9.012}, "sites": [["Cs", "8c", 0.25, 0.25, 0.25], ["Pd", "4a", 0, 0, 0], ["Cd", "4b", 0.5, 0.5, 0.5], ["H", "24e", 0.1824, 0, 0]], "relaxed_in": "r²SCAN", "before_relaxation": {"source": "a calculated one from the Alexandria database", "space_group": "Fm-3m", "cell": {"a": 9.005}, "sites": [["Cs", "8c", 0.25, 0.25, 0.25], ["Pd", "4a", 0, 0, 0], ["Cd", "4b", 0.5, 0.5, 0.5], ["H", "24e", 0.1847, 0, 0]]}}, "notes_on_the_results": {"notes": ["Through its 6 H, Pd shares corners with 6 Cd. Through its 6 H, Cd shares corners with 6 Pd. That count leaves out Cs.", "No moments survive from a start with parallel spins.", "The band gap is direct, at L."]}, "run_times": {"relaxation_and_ground_state": ["The learned potential PET-MAD, first guess at the structure, which DFT may not use (10 atoms): 16 s on 4 vCPUs (AMD EPYC).", "r²SCAN single point, 2 runs (10 atoms): 6 s (4×4×4 k-mesh, spin-polarised) and 6 s (6×6×6 k-mesh) on 4 vCPUs (Intel Xeon).", "r²SCAN relaxation (10 atoms, 4×4×4 k-mesh, 5 steps): 8 s on 4 vCPUs (Intel Xeon).", "r²SCAN single point with band energies, 2 runs (10 atoms, 4×4×4 k-mesh): 6 s (bands at 22 k-points) and 7 s (bands at 32 k-points) on 4 vCPUs (Intel Xeon).", "Together these used 3.3 vCPU-minutes."]}}